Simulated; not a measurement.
{"formula": "HgIn4Br4", "space_group": "C2/m", "property": "orbital make-up of the electronic states", "method": {"name": "r²SCAN+rVV10, with Löwdin's projections of the states", "program": "our DFT code", "known_error": "In our tests on 61 crystals, our DFT code and VASP agreed within 0.05 eV on a centre and 1 point on a share nine times in ten, but another choice of orbitals often changes a share by 10 to 60% of itself, and typically moves a centre by 0.1 eV, or by 0.3 for an early metal's d and 0.7 for a metal's p."}, "notes": ["Our DFT code projects the states on free atoms' orbitals, made orthogonal by Löwdin's method, and our own script averages over energy, so counts and shares are approximate.", "A shell's centre is the mean energy of the middle 80% of its filled states, over all its element's atoms, and its marks are the means around their 10% and 90% points. Its count includes its share of the bonds, so a formally empty shell has one too.", "Energies are from the valence-band top, and states are counted down to −17 eV. A shell may have gaps between its marks, so its centre is a mean and needn't be a level. Weight in a distant band can pull a mark far out, and the centre too.", "The shares of the highest filled and the lowest empty state are means over any states that are degenerate with them. Those within 0.3 eV can differ, since a flatter band nearby can outweigh that state.", "The rest of the states lies in shells that aren't named, such as most elements' outer s, or in no orbital, as between the atoms. Most metals' empty p shells aren't projected on, so their neighbours' counts and shares take in part of that weight.", "These states are calculated without spin–orbit coupling, which would split Br 4p, Hg 5d and In 5p.", "The remaining notes are on the crystal's structure and ground state.", "The gap in r²SCAN+rVV10 is typically 20 to 30% too narrow, by our tests."], "caution": "The crystal's structure or ground state is in some doubt; see the notes after the results.", "structure": {"cell": {"a": 13.72, "b": 6.222, "c": 9.308, "beta": 130.37}, "sites": [["Hg", "2a", 0, 0, 0], ["In", "4i", 0.1217, 0, 0.4105], ["In", "4i", 0.2999, 0, 0.2204], ["Br", "4i", 0.1683, 0, 0.7919], ["Br", "4i", 0.4563, 0, 0.7036]], "relaxed_in": "r²SCAN+rVV10", "starting_structure": "a calculated one from the Alexandria database"}, "values": {"filled_shells": {"Hg 5d": {"electrons_per_atom": 9.9, "centre_eV": -6.36, "lower_mark_eV": -6.7, "upper_mark_eV": -6.0}, "In 5s": {"electrons_per_atom": 1.8, "centre_eV": -3.2, "lower_mark_eV": -5.9, "upper_mark_eV": -0.5}, "In 5p": {"electrons_per_atom": 1.1, "centre_eV": null, "lower_mark_eV": null, "upper_mark_eV": -1.3}, "Br 4p": {"electrons_per_atom": 5.3, "centre_eV": -3.05, "lower_mark_eV": -4.9, "upper_mark_eV": -1.4}}, "shares_within_0.3_eV_of_the_valence_band_top_percent": {"In 5s": 44, "Br 4p": 35, "In 5p": 8, "Hg 5d": 1, "the rest": 12}, "shares_within_0.3_eV_of_the_conduction_band_bottom_percent": {"In 5p": 77, "Br 4p": 6, "In 5s": 3, "the rest": 14}, "shares_of_the_highest_filled_state_percent": {"In 5s": 44, "Br 4p": 32, "In 5p": 10, "Hg 5d": 1, "the rest": 14}, "shares_of_the_lowest_empty_state_percent": {"In 5p": 81, "Br 4p": 2, "In 5s": 1, "the rest": 16}}, "ground_state": {"method": "r²SCAN+rVV10", "program": "our DFT code", "energy_above_hull_meV_per_atom": 84, "magnetic_order": "none"}, "notes_on_the_results": {"notes": ["Part of In 5p lies far down, among the s bands, which pull its lower mark down to −13.8 eV, and can pull its centre too, which comes out at −4.35 eV, so neither is given as a value.", "The remaining notes are on the crystal's structure and ground state.", "The crystal's relaxation moved far from the starting structure."]}, "run_times": {"this_property": ["Our DFT code, r²SCAN+rVV10 single point with density of states (9 atoms, 5×5×5 k-mesh, 11×11×11 k-mesh for the density of states): 21 s on 16 vCPUs (AMD EPYC)."]}}